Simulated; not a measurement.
{"material": "amorphous Al₄₇Si₃₃Sr₂₀ oxide", "family": "silicate glasses and oxynitrides", "design": {"base": "Al", "second": "Si", "second_percent": 33, "third": "Sr", "third_percent": 20, "fourth": null, "fourth_percent": 0, "nitrogen": 0}, "nominal_atomic_percent": {"Al": 18.32, "O": 61.01, "Si": 12.87, "Sr": 7.8}, "method": "The learned potential PET-MAD-S 1.6 cooled 6 melts of about 99 atoms (starting temperature 3700 to 4300 K) at 80 to 95 K/ps, with its pressure corrected to DFT's, to 45% of their starting temperature, and then to 300 K in a few ps. r²SCAN+rVV10 then relaxed each glass's atoms and volume at 0 K. Springs kept the hot anions from pairing. So fast a quench leaves more disorder than a real glass has, and the composition may really crystallise or unmix. VASP then calculated the cells in r²SCAN+rVV10 at one k-point, without spin. A cell counts as relaxed if no force is over 0.15 eV/Å. A learned potential proposes how the ions follow a strain or a field, and directions in which it slides are pinned. That can leave one cell's modulus a fifth too high. The moduli are Voigt's averages, an upper bound. Neighbours are counted within 1.32 times the cation's usual distance to its three nearest anions, and their means are over the cations. The mean bond length averages each kind of bond's median. The formation energy is from the elements' crystals and molecules, whose runs had their own cutoff and k-meshes, with no correction. The electrons' responses are plain r²SCAN's. The spectrum is of independent electrons on a finer mesh, with the empty bands raised by HSE06's shift. Tauc's line is fitted where α is 30,000 to 200,000 per cm, and no gap is given where it ends well below the cells' lowest transitions. The index is at 633 nm, from ε∞ in a finite field, with that spectrum's dispersion.", "check_against_measurements": {"summary": "Against measurements on dense films and bulk glasses of oxides and oxynitrides, this method's mean error, and its root-mean-square error in a change, were: density 1% low and 5% (45 cases); Young's modulus 18% low and 21% (29 cases); index 1% high and 3% (34 cases); dielectric constant κ 3% low and 37% (76 cases); Tauc gap 13% low and 23% (31 cases, and 1 with no value). Over amorphous materials of all sorts, they were 1% high and 2% for 50 bond lengths, and 1% high and 13% for 53 coordination numbers. No formation energy or thermal conductivity was compared.", "properties": {"density": {"bar": "met", "least_change_taken_as_resolved": "12%"}, "Young's modulus": {"bar": "missed, with an error in a change of 21% (23% among films), against a bar of 11% and 64% for predicting no change", "least_change_taken_as_resolved": "26%"}, "refractive index": {"bar": "missed, with an error in a change of 4.1% among films, against a bar of 3.5% and 19% for predicting no change", "least_change_taken_as_resolved": "7%"}, "dielectric constant κ": {"bar": "missed, with an error in a change of 37% (45% among films), against a bar of 15% and 90% for predicting no change", "least_change_taken_as_resolved": "45%"}, "Tauc gap": {"bar": "missed, with an error in a change of 23%, against a bar of 9% and 39% for predicting no change", "least_change_taken_as_resolved": "26%"}, "mean bond length": {"bar": "missed, with an error in a change of 2.7% among films, against a bar of 2% and 22% for predicting no change", "least_change_taken_as_resolved": "4%"}, "mean coordination number": {"bar": "missed, with an error in a change of 13% (15% among films), against a bar of 10% and 69% for predicting no change", "least_change_taken_as_resolved": "17%"}}}, "density_g_per_cm3": {"mean": 3.028, "standard_error": 0.042, "cells": 6}, "youngs_modulus_gpa": {"mean": 79.334, "standard_error": 2.473, "cells": 6}, "refractive_index": {"mean": 1.596, "standard_error": 0.007, "cells": 4}, "static_dielectric_constant": {"mean": 7.804, "standard_error": 0.488, "cells": 4}, "tauc_gap_ev": {"mean": 6.037, "standard_error": 0.029, "cells": 4}, "mean_coordination": {"mean": 4.61, "standard_error": 0.041, "cells": 6}, "mean_bond_length_angstrom": {"mean": 1.97, "standard_error": 0.008, "cells": 6}, "formation_energy_ev_per_atom": {"mean": -3.185, "standard_error": 0.003, "cells": 6}, "reuss_lower_bound_on_youngs_modulus_gpa": 71.579, "neighbours": {"Al": {"O": {"number": 4.167, "median_distance_angstrom": 1.768}}, "O": {"Al": {"number": 1.243, "median_distance_angstrom": 1.768}, "Si": {"number": 0.851, "median_distance_angstrom": 1.625}, "Sr": {"number": 0.848, "median_distance_angstrom": 2.613}}, "Si": {"O": {"number": 4.0, "median_distance_angstrom": 1.625}}, "Sr": {"O": {"number": 6.674, "median_distance_angstrom": 2.613}}}, "spectrum": {"note": "Near and below the gap it includes the defect states that so fast a quench leaves.", "photon_energy_ev": [5.0, 5.5, 6.0, 6.5, 7.0, 7.5, 8.0, 8.5, 9.0], "epsilon_2": [0.001, 0.011, 0.036, 0.1, 0.195, 0.352, 0.597, 0.898, 1.227]}, "notes_on_the_results": {"remarks": ["HSE06's highest filled and lowest empty levels at Γ, which may be a defect's, lie 4.67, 5.32, 5.30, 5.32 eV apart in the cells. It puts the six levels on each side of the gap 1.12 eV further apart, on average, than r²SCAN does.", "Tauc's line is fitted to the cells' mean r²SCAN spectrum of independent electrons, raised by that much, where α is 30,000 to 200,000 cm⁻¹. α first reaches 10,000 cm⁻¹ at 6.25 eV and 100,000 cm⁻¹ at 7.75 eV.", "The cells' own indices are 1.593, 1.616, 1.585, 1.591, and those cells' mean density is 3.052 g/cm³."]}, "run_times": ["melt and quench on the learned potential PET-MAD-S 1.6 (with VASP's single points, to correct its pressure), 6 runs (97 to 100 atoms): 6,417 to 7,114 s each on 4 vCPUs (AMD EPYC).", "r²SCAN+rVV10 relaxation in VASP, 6 runs (97 to 100 atoms): 245 to 1,339 s each on 16 vCPUs (AMD EPYC, Intel Xeon).", "r²SCAN response to a field in VASP, 4 runs (97 to 100 atoms): 1,261 to 1,835 s each on 16 vCPUs (AMD EPYC).", "r²SCAN+rVV10 force constants in VASP, 4 runs (97 to 100 atoms): 495 to 776 s each on 16 vCPUs (AMD EPYC, Intel Xeon).", "r²SCAN+rVV10 elastic constants in VASP, 6 runs (97 to 100 atoms): 726 to 1,930 s each on 16 vCPUs (AMD EPYC, Intel Xeon).", "HSE06 levels in VASP, 4 runs (97 to 100 atoms): 166 to 195 s each on 16 vCPUs (AMD EPYC).", "r²SCAN optical spectrum in VASP, 4 runs (97 to 100 atoms): 583 to 700 s each on 16 vCPUs (AMD EPYC).", "r²SCAN response to a field in VASP (again, by damped steps, as the Born charges had missed their sum rule) (97 atoms): 1,118 s on 16 vCPUs (Intel Xeon)."]}